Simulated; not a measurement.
{"series": "The ions of W(CO)5L (L neutral), in the gas", "what_changes": "the ligand L", "about": "These values are gathered from the members' own records, and the series may have further members that aren't given here. A pair of members is compared in the methods that have both. The methods disagree on it if two put it in opposite orders, each by more than any stated margin, and it's otherwise too close to tell if one is within that margin. Signs are counted likewise. A percentage is null where the mean size is within the margin. Agreement between methods doesn't show that they're right.", "quantities": [{"quantity": "the vertical ionisation energy, in eV", "methods_and_checks": ["Single points in PySCF, in a triple-zeta basis with diffuse functions (quadruple zeta for CCSD(T)), on ωB97X-D3(BJ) structures, with a shared spin–orbit shift and, unless the value is vertical, zero-point energy. A member may never have been made. The check that follows covers only the members that are marked as within it. On 24 measured vertical ionisation energies of transition metals' compounds (d⁰ and d¹⁰ halides and oxides, metallocenes and two carbonyls), ωB97M-V is off by a mean of 0.22 eV (2.3%), which passes the limit of 5% that was set beforehand, as do its trends."], "members": [{"member": "W(C2H4)(CO)5 (L = C2H4, ethylene)", "note": "ωB97M-V lies 0.31 eV outside the other functionals' range for this value, so the main value is unsure. In smaller compounds of transition metals where it did so, CCSD(T) usually lay towards the others.", "ωB97M-V": 7.72, "PBE0-D3(BJ)": 8.03, "r²SCAN-D4": 8.13, "B2GP-PLYP-D3(BJ)": 8.07}, {"member": "W(C2Me2)(CO)5 (L = C2Me2, 2-butyne)", "ωB97M-V": 7.15, "PBE0-D3(BJ)": 7.37, "r²SCAN-D4": 7.39, "B2GP-PLYP-D3(BJ)": 7.43}, {"member": "W(CO)5(N2) (L = N2, dinitrogen)", "note": "ωB97M-V lies 0.39 eV outside the other functionals' range for this value, so the main value is unsure. In smaller compounds of transition metals where it did so, CCSD(T) usually lay towards the others.", "ωB97M-V": 7.97, "PBE0-D3(BJ)": 8.36, "r²SCAN-D4": 8.49, "B2GP-PLYP-D3(BJ)": 8.37}, {"member": "W(CO)5(CNMe) (L = CNMe, methyl isocyanide)", "note": "ωB97M-V lies 0.34 eV outside the other functionals' range for this value, so the main value is unsure. In smaller compounds of transition metals where it did so, CCSD(T) usually lay towards the others.", "ωB97M-V": 7.38, "PBE0-D3(BJ)": 7.72, "r²SCAN-D4": 7.81, "B2GP-PLYP-D3(BJ)": 7.74}, {"member": "W(CO)5(PH3) (L = PH3, phosphine)", "note": "ωB97M-V lies 0.31 eV outside the other functionals' range for this value, so the main value is unsure. In smaller compounds of transition metals where it did so, CCSD(T) usually lay towards the others.", "ωB97M-V": 7.73, "PBE0-D3(BJ)": 8.04, "r²SCAN-D4": 8.12, "B2GP-PLYP-D3(BJ)": 8.08}, {"member": "W(CO)5(PMe3) (L = PMe3, trimethylphosphine)", "ωB97M-V": 7.38, "PBE0-D3(BJ)": 7.66, "r²SCAN-D4": 7.74, "B2GP-PLYP-D3(BJ)": 7.74}, {"member": "W(CO)5(NH3) (L = NH3, ammine)", "note": "ωB97M-V lies 0.34 eV outside the other functionals' range for this value, so the main value is unsure. In smaller compounds of transition metals where it did so, CCSD(T) usually lay towards the others.", "ωB97M-V": 7.35, "PBE0-D3(BJ)": 7.69, "r²SCAN-D4": 7.79, "B2GP-PLYP-D3(BJ)": 7.75}, {"member": "W(CO)5(NMe3) (L = NMe3, trimethylamine)", "note": "ωB97M-V lies 0.31 eV outside the other functionals' range for this value, so the main value is unsure. In smaller compounds of transition metals where it did so, CCSD(T) usually lay towards the others.", "ωB97M-V": 7.25, "PBE0-D3(BJ)": 7.56, "r²SCAN-D4": 7.67, "B2GP-PLYP-D3(BJ)": 7.64}, {"member": "W(CO)5(py) (L = py, pyridine)", "note": "ωB97M-V lies 0.33 eV outside the other functionals' range for this value, so the main value is unsure. In smaller compounds of transition metals where it did so, CCSD(T) usually lay towards the others.", "ωB97M-V": 7.07, "PBE0-D3(BJ)": 7.41, "r²SCAN-D4": 7.51, "B2GP-PLYP-D3(BJ)": 7.47}, {"member": "W(CO)5(NCMe) (L = NCMe, acetonitrile)", "note": "ωB97M-V lies 0.36 eV outside the other functionals' range for this value, so the main value is unsure. In smaller compounds of transition metals where it did so, CCSD(T) usually lay towards the others.", "ωB97M-V": 7.12, "PBE0-D3(BJ)": 7.48, "r²SCAN-D4": 7.58, "B2GP-PLYP-D3(BJ)": 7.54}, {"member": "W(CO)5(OH2) (L = OH2, aqua)", "note": "ωB97M-V lies 0.34 eV outside the other functionals' range for this value, so the main value is unsure. In smaller compounds of transition metals where it did so, CCSD(T) usually lay towards the others.", "ωB97M-V": 7.49, "PBE0-D3(BJ)": 7.83, "r²SCAN-D4": 7.93, "B2GP-PLYP-D3(BJ)": 7.89}, {"member": "W(CO)5(thf) (L = thf, tetrahydrofuran)", "note": "ωB97M-V lies 0.31 eV outside the other functionals' range for this value, so the main value is unsure. In smaller compounds of transition metals where it did so, CCSD(T) usually lay towards the others.", "ωB97M-V": 7.14, "PBE0-D3(BJ)": 7.45, "r²SCAN-D4": 7.52, "B2GP-PLYP-D3(BJ)": 7.53}, {"member": "W(CO)5(SMe2) (L = SMe2, dimethyl sulfide)", "ωB97M-V": 7.36, "PBE0-D3(BJ)": 7.66, "r²SCAN-D4": 7.73, "B2GP-PLYP-D3(BJ)": 7.74}], "agreement": {"margin": 0.05, "all methods": {"on_each_member's_sign": {"agree": 13, "disagree": 0}, "on_each_pair's_order": {"agree": 65, "disagree": 1, "too_close_to_tell": 12}}, "PBE0-D3(BJ) against ωB97M-V": {"on_each_member's_sign": {"agree": 13, "disagree": 0}, "on_each_pair's_order": {"agree": 65, "disagree": 0, "too_close_to_tell": 13}, "mean_difference": 0.319, "mean_absolute_difference_as_percent_of_the_mean_size": 4.3, "mean_absolute_difference_in_changes_between_members_as_percent_of_their_mean_size": 14.6}, "r²SCAN-D4 against ωB97M-V": {"on_each_member's_sign": {"agree": 13, "disagree": 0}, "on_each_pair's_order": {"agree": 65, "disagree": 1, "too_close_to_tell": 12}, "mean_difference": 0.408, "mean_absolute_difference_as_percent_of_the_mean_size": 5.5, "mean_absolute_difference_in_changes_between_members_as_percent_of_their_mean_size": 22.8}, "B2GP-PLYP-D3(BJ) against ωB97M-V": {"on_each_member's_sign": {"agree": 13, "disagree": 0}, "on_each_pair's_order": {"agree": 66, "disagree": 0, "too_close_to_tell": 12}, "mean_difference": 0.375, "mean_absolute_difference_as_percent_of_the_mean_size": 5.1, "mean_absolute_difference_in_changes_between_members_as_percent_of_their_mean_size": 12.4}}}, {"quantity": "the adiabatic ionisation energy, in eV", "methods_and_checks": ["Single points in PySCF, in a triple-zeta basis with diffuse functions (quadruple zeta for CCSD(T)), on ωB97X-D3(BJ) structures, with a shared spin–orbit shift and, unless the value is vertical, zero-point energy. A member may never have been made. Each ion has the lowest form that any start reached. Other isomers weren't searched for, and may lie lower. The check that follows covers only the members that are marked as within it. On 23 measured adiabatic ionisation energies of transition metals' compounds (small oxides, carbonyls, Cp compounds and three monofluorides), ωB97M-V is off by a mean of 0.22 eV (2.9%), which passes the limit of 5% that was set beforehand, as do its trends."], "members": [{"member": "W(C2H4)(CO)5 (L = C2H4, ethylene)", "note": "ωB97M-V lies 0.40 eV outside the other functionals' range for this value, so the main value is unsure. In smaller compounds of transition metals where it did so, CCSD(T) usually lay towards the others.", "ωB97M-V": 7.52, "PBE0-D3(BJ)": 7.92, "r²SCAN-D4": 8.08, "B2GP-PLYP-D3(BJ)": 7.96}, {"member": "W(C2Me2)(CO)5 (L = C2Me2, 2-butyne)", "ωB97M-V": 6.88, "PBE0-D3(BJ)": 7.14, "r²SCAN-D4": 7.26, "B2GP-PLYP-D3(BJ)": 7.21}, {"member": "W(CO)5(N2) (L = N2, dinitrogen)", "note": "ωB97M-V lies 0.50 eV outside the other functionals' range for this value, so the main value is unsure. In smaller compounds of transition metals where it did so, CCSD(T) usually lay towards the others.", "ωB97M-V": 7.79, "PBE0-D3(BJ)": 8.29, "r²SCAN-D4": 8.49, "B2GP-PLYP-D3(BJ)": 8.31}, {"member": "W(CO)5(CNMe) (L = CNMe, methyl isocyanide)", "note": "ωB97M-V lies 0.44 eV outside the other functionals' range for this value, so the main value is unsure. In smaller compounds of transition metals where it did so, CCSD(T) usually lay towards the others.", "ωB97M-V": 7.21, "PBE0-D3(BJ)": 7.65, "r²SCAN-D4": 7.81, "B2GP-PLYP-D3(BJ)": 7.68}, {"member": "W(CO)5(PH3) (L = PH3, phosphine)", "note": "ωB97M-V lies 0.39 eV outside the other functionals' range for this value, so the main value is unsure. In smaller compounds of transition metals where it did so, CCSD(T) usually lay towards the others.", "ωB97M-V": 7.53, "PBE0-D3(BJ)": 7.92, "r²SCAN-D4": 8.07, "B2GP-PLYP-D3(BJ)": 7.97}, {"member": "W(CO)5(PMe3) (L = PMe3, trimethylphosphine)", "note": "ωB97M-V lies 0.35 eV outside the other functionals' range for this value, so the main value is unsure. In smaller compounds of transition metals where it did so, CCSD(T) usually lay towards the others.", "ωB97M-V": 7.16, "PBE0-D3(BJ)": 7.52, "r²SCAN-D4": 7.66, "B2GP-PLYP-D3(BJ)": 7.62}, {"member": "W(CO)5(NH3) (L = NH3, ammine)", "note": "ωB97M-V lies 0.43 eV outside the other functionals' range for this value, so the main value is unsure. In smaller compounds of transition metals where it did so, CCSD(T) usually lay towards the others.", "ωB97M-V": 7.15, "PBE0-D3(BJ)": 7.58, "r²SCAN-D4": 7.74, "B2GP-PLYP-D3(BJ)": 7.65}, {"member": "W(CO)5(NMe3) (L = NMe3, trimethylamine)", "note": "ωB97M-V lies 0.41 eV outside the other functionals' range for this value, so the main value is unsure. In smaller compounds of transition metals where it did so, CCSD(T) usually lay towards the others.", "ωB97M-V": 7.04, "PBE0-D3(BJ)": 7.44, "r²SCAN-D4": 7.61, "B2GP-PLYP-D3(BJ)": 7.52}, {"member": "W(CO)5(py) (L = py, pyridine)", "note": "ωB97M-V lies 0.41 eV outside the other functionals' range for this value, so the main value is unsure. In smaller compounds of transition metals where it did so, CCSD(T) usually lay towards the others.", "ωB97M-V": 6.86, "PBE0-D3(BJ)": 7.27, "r²SCAN-D4": 7.44, "B2GP-PLYP-D3(BJ)": 7.35}, {"member": "W(CO)5(NCMe) (L = NCMe, acetonitrile)", "note": "ωB97M-V lies 0.44 eV outside the other functionals' range for this value, so the main value is unsure. In smaller compounds of transition metals where it did so, CCSD(T) usually lay towards the others.", "ωB97M-V": 6.94, "PBE0-D3(BJ)": 7.38, "r²SCAN-D4": 7.54, "B2GP-PLYP-D3(BJ)": 7.45}, {"member": "W(CO)5(OH2) (L = OH2, aqua)", "note": "ωB97M-V lies 0.43 eV outside the other functionals' range for this value, so the main value is unsure. In smaller compounds of transition metals where it did so, CCSD(T) usually lay towards the others.", "ωB97M-V": 7.18, "PBE0-D3(BJ)": 7.62, "r²SCAN-D4": 7.78, "B2GP-PLYP-D3(BJ)": 7.67}, {"member": "W(CO)5(thf) (L = thf, tetrahydrofuran)", "note": "ωB97M-V lies 0.40 eV outside the other functionals' range for this value, so the main value is unsure. In smaller compounds of transition metals where it did so, CCSD(T) usually lay towards the others.", "ωB97M-V": 6.87, "PBE0-D3(BJ)": 7.27, "r²SCAN-D4": 7.4, "B2GP-PLYP-D3(BJ)": 7.34}, {"member": "W(CO)5(SMe2) (L = SMe2, dimethyl sulfide)", "note": "ωB97M-V lies 0.35 eV outside the other functionals' range for this value, so the main value is unsure. In smaller compounds of transition metals where it did so, CCSD(T) usually lay towards the others.", "ωB97M-V": 7.17, "PBE0-D3(BJ)": 7.51, "r²SCAN-D4": 7.64, "B2GP-PLYP-D3(BJ)": 7.61}], "agreement": {"margin": 0.05, "all methods": {"on_each_member's_sign": {"agree": 13, "disagree": 0}, "on_each_pair's_order": {"agree": 62, "disagree": 0, "too_close_to_tell": 16}}, "PBE0-D3(BJ) against ωB97M-V": {"on_each_member's_sign": {"agree": 13, "disagree": 0}, "on_each_pair's_order": {"agree": 65, "disagree": 0, "too_close_to_tell": 13}, "mean_difference": 0.401, "mean_absolute_difference_as_percent_of_the_mean_size": 5.6, "mean_absolute_difference_in_changes_between_members_as_percent_of_their_mean_size": 19.8}, "r²SCAN-D4 against ωB97M-V": {"on_each_member's_sign": {"agree": 13, "disagree": 0}, "on_each_pair's_order": {"agree": 63, "disagree": 0, "too_close_to_tell": 15}, "mean_difference": 0.555, "mean_absolute_difference_as_percent_of_the_mean_size": 7.7, "mean_absolute_difference_in_changes_between_members_as_percent_of_their_mean_size": 26.3}, "B2GP-PLYP-D3(BJ) against ωB97M-V": {"on_each_member's_sign": {"agree": 13, "disagree": 0}, "on_each_pair's_order": {"agree": 64, "disagree": 0, "too_close_to_tell": 14}, "mean_difference": 0.465, "mean_absolute_difference_as_percent_of_the_mean_size": 6.5, "mean_absolute_difference_in_changes_between_members_as_percent_of_their_mean_size": 15.5}}}, {"quantity": "the adiabatic electron affinity, in eV", "methods_and_checks": ["Single points in PySCF, in a triple-zeta basis with diffuse functions (quadruple zeta for CCSD(T)), on ωB97X-D3(BJ) structures, with a shared spin–orbit shift and, unless the value is vertical, zero-point energy. A member may never have been made. Each ion has the lowest form that any start reached. Other isomers weren't searched for, and may lie lower. The check that follows covers only the members that are marked as within it. On 36 measured adiabatic electron affinities of transition metals' compounds (mostly oxides and carbonyls, with only two halides), ωB97M-V is off by a mean of 0.20 eV (9.8%), which passes the limit of 12% that was set beforehand, as do its trends."], "members": [{"member": "W(C2H4)(CO)5 (L = C2H4, ethylene)", "note": "W(C2H4)(CO)5⁻ has 2 stretched or broken W–C bonds (3.49, 4.30 Å). Without the long bonds, its pieces are C5O5W (Hirshfeld charge -0.95) and C2H4 (Hirshfeld charge -0.05). So this value isn't comparable with an intact ion's.", "ωB97M-V": 0.62, "PBE0-D3(BJ)": 0.87, "r²SCAN-D4": 1.03, "B2GP-PLYP-D3(BJ)": 0.71}, {"member": "W(C2Me2)(CO)5 (L = C2Me2, 2-butyne)", "note": "W(C2Me2)(CO)5⁻ has 2 stretched or broken W–C bonds (3.52 Å). Without the long bonds, its pieces are C5O5W (Hirshfeld charge -0.94) and C4H6 (Hirshfeld charge -0.06). So this value isn't comparable with an intact ion's.", "ωB97M-V": 0.77, "PBE0-D3(BJ)": 1.0, "r²SCAN-D4": 1.15, "B2GP-PLYP-D3(BJ)": 0.87}, {"member": "W(CO)5(N2) (L = N2, dinitrogen)", "note": "W(CO)5(N2)⁻ has 1 stretched or broken W–N bond (4.50 Å). Without the long bond, its pieces are C5O5W (Hirshfeld charge -0.99) and N2 (Hirshfeld charge -0.01). So this value isn't comparable with an intact ion's.", "ωB97M-V": 1.15, "PBE0-D3(BJ)": 1.24, "r²SCAN-D4": 1.32, "B2GP-PLYP-D3(BJ)": 1.1}, {"member": "W(CO)5(CNMe) (L = CNMe, methyl isocyanide)", "note": "W(CO)5(CNMe)⁻ has 1 stretched or broken W–C bond (6.72 Å). Without the long bond, its pieces are C5O5W (Hirshfeld charge -0.94) and C2H3N (Hirshfeld charge -0.06). So this value isn't comparable with an intact ion's.", "ωB97M-V": 0.3, "PBE0-D3(BJ)": 0.35, "r²SCAN-D4": 0.49, "B2GP-PLYP-D3(BJ)": 0.21}, {"member": "W(CO)5(PH3) (L = PH3, phosphine)", "note": "W(CO)5(PH3)⁻ has 1 stretched or broken W–P bond (3.95 Å). Without the long bond, its pieces are C5O5W (Hirshfeld charge -0.96) and PH3 (Hirshfeld charge -0.04). So this value isn't comparable with an intact ion's. In B2GP-PLYP-D3(BJ) the first search's form of W(CO)5(PH3)⁻ is lower than the one given, by up to 0.11 eV.", "ωB97M-V": 0.54, "PBE0-D3(BJ)": 0.69, "r²SCAN-D4": 0.89, "B2GP-PLYP-D3(BJ)": 0.43}, {"member": "W(CO)5(PMe3) (L = PMe3, trimethylphosphine)", "note": "W(CO)5(PMe3)⁻ holds its electron so weakly that more diffuse functions might bind it markedly more.", "ωB97M-V": 0.01, "PBE0-D3(BJ)": 0.32, "r²SCAN-D4": 0.51, "B2GP-PLYP-D3(BJ)": 0.08}, {"member": "W(CO)5(NH3) (L = NH3, ammine)", "note": "W(CO)5(NH3)⁻ has 1 stretched or broken W–N bond (3.50 Å). Without the long bond, its pieces are C5O5W (Hirshfeld charge -0.97) and NH3 (Hirshfeld charge -0.03). So this value isn't comparable with an intact ion's. In B2GP-PLYP-D3(BJ) the first search's form of W(CO)5(NH3)⁻ is lower than the one given, by up to 0.04 eV.", "ωB97M-V": 0.85, "PBE0-D3(BJ)": 1.01, "r²SCAN-D4": 1.13, "B2GP-PLYP-D3(BJ)": 0.82}, {"member": "W(CO)5(NMe3) (L = NMe3, trimethylamine)", "ωB97M-V": 0.66, "PBE0-D3(BJ)": 0.89, "r²SCAN-D4": 1.03, "B2GP-PLYP-D3(BJ)": 0.63}, {"member": "W(CO)5(py) (L = py, pyridine)", "ωB97M-V": 0.81, "PBE0-D3(BJ)": 0.96, "r²SCAN-D4": 1.07, "B2GP-PLYP-D3(BJ)": 0.77}, {"member": "W(CO)5(NCMe) (L = NCMe, acetonitrile)", "note": "W(CO)5(NCMe)⁻ has 1 stretched or broken W–N bond (6.79 Å). Without the long bond, its pieces are C5O5W (Hirshfeld charge -0.94) and C2H3N (Hirshfeld charge -0.06). So this value isn't comparable with an intact ion's.", "ωB97M-V": 0.97, "PBE0-D3(BJ)": 1.08, "r²SCAN-D4": 1.18, "B2GP-PLYP-D3(BJ)": 0.9}, {"member": "W(CO)5(OH2) (L = OH2, aqua)", "note": "W(CO)5(OH2)⁻ has 1 stretched or broken W–O bond (3.54 Å). Without the long bond, its pieces are C5O5W (Hirshfeld charge -0.93) and OH2 (Hirshfeld charge -0.07). So this value isn't comparable with an intact ion's.", "ωB97M-V": 1.45, "PBE0-D3(BJ)": 1.65, "r²SCAN-D4": 1.71, "B2GP-PLYP-D3(BJ)": 1.46}, {"member": "W(CO)5(thf) (L = thf, tetrahydrofuran)", "note": "W(CO)5(thf)⁻ has 1 stretched or broken W–O bond (4.80 Å). Without the long bond, its pieces are C5O5W (Hirshfeld charge -0.92) and C4H8O (Hirshfeld charge -0.08). So this value isn't comparable with an intact ion's.", "ωB97M-V": 1.07, "PBE0-D3(BJ)": 1.28, "r²SCAN-D4": 1.33, "B2GP-PLYP-D3(BJ)": 1.0}, {"member": "W(CO)5(SMe2) (L = SMe2, dimethyl sulfide)", "note": "W(CO)5(SMe2)⁻ has 1 stretched or broken C–S bond (3.50 Å) and 1 new C–C contact at a bonding distance (1.53 Å). So this value isn't comparable with an intact ion's. That form came from a start with a ligand already split, which anions with most other ligands didn't have.", "ωB97M-V": 0.95, "PBE0-D3(BJ)": 1.0, "r²SCAN-D4": 1.11, "B2GP-PLYP-D3(BJ)": 0.7}], "agreement": {"margin": 0.05, "all methods": {"on_each_member's_sign": {"agree": 12, "disagree": 0, "too_close_to_tell": 1}, "on_each_pair's_order": {"agree": 63, "disagree": 3, "too_close_to_tell": 12}}, "PBE0-D3(BJ) against ωB97M-V": {"on_each_member's_sign": {"agree": 12, "disagree": 0, "too_close_to_tell": 1}, "on_each_pair's_order": {"agree": 68, "disagree": 0, "too_close_to_tell": 10}, "mean_difference": 0.168, "mean_absolute_difference_as_percent_of_the_mean_size": 21.6, "mean_absolute_difference_in_changes_between_members_as_percent_of_their_mean_size": 21.8}, "r²SCAN-D4 against ωB97M-V": {"on_each_member's_sign": {"agree": 12, "disagree": 0, "too_close_to_tell": 1}, "on_each_pair's_order": {"agree": 64, "disagree": 0, "too_close_to_tell": 14}, "mean_difference": 0.292, "mean_absolute_difference_as_percent_of_the_mean_size": 37.4, "mean_absolute_difference_in_changes_between_members_as_percent_of_their_mean_size": 28.0}, "B2GP-PLYP-D3(BJ) against ωB97M-V": {"on_each_member's_sign": {"agree": 12, "disagree": 0, "too_close_to_tell": 1}, "on_each_pair's_order": {"agree": 68, "disagree": 3, "too_close_to_tell": 7}, "mean_difference": -0.0362, "mean_absolute_difference_as_percent_of_the_mean_size": 10.0, "mean_absolute_difference_in_changes_between_members_as_percent_of_their_mean_size": 24.4}}}, {"quantity": "the peak of the total cross section for ionisation by electrons, in Å²", "methods_and_checks": ["The binary-encounter-Bethe (BEB) model, on PySCF's Hartree–Fock orbitals with its threshold moved to DFT's ionisation energy, or on G₀W₀'s levels from ωB97X-D3(BJ). Both have core potentials beyond Ne. On 1 measured peak cross section of a transition metal's compound, BEB on Hartree–Fock's levels is off by 0.30 Å² (2.0%), but that is too few to judge."], "members": [{"member": "W(C2H4)(CO)5 (L = C2H4, ethylene)", "BEB on Hartree–Fock's levels": 22.9, "BEB on G₀W₀'s levels": 26.9}, {"member": "W(C2Me2)(CO)5 (L = C2Me2, 2-butyne)", "BEB on Hartree–Fock's levels": 27.2, "BEB on G₀W₀'s levels": 32.0}, {"member": "W(CO)5(N2) (L = N2, dinitrogen)", "BEB on Hartree–Fock's levels": 20.6, "BEB on G₀W₀'s levels": 24.0}, {"member": "W(CO)5(CNMe) (L = CNMe, methyl isocyanide)", "BEB on Hartree–Fock's levels": 24.6, "BEB on G₀W₀'s levels": 28.7}, {"member": "W(CO)5(PH3) (L = PH3, phosphine)", "BEB on Hartree–Fock's levels": 22.6, "BEB on G₀W₀'s levels": 26.3}, {"member": "W(CO)5(PMe3) (L = PMe3, trimethylphosphine)", "BEB on Hartree–Fock's levels": 29.9, "BEB on G₀W₀'s levels": 34.9}, {"member": "W(CO)5(NH3) (L = NH3, ammine)", "BEB on Hartree–Fock's levels": 21.9, "BEB on G₀W₀'s levels": 25.5}, {"member": "W(CO)5(NMe3) (L = NMe3, trimethylamine)", "BEB on Hartree–Fock's levels": 28.5, "BEB on G₀W₀'s levels": 33.2}, {"member": "W(CO)5(py) (L = py, pyridine)", "BEB on Hartree–Fock's levels": 29.9, "BEB on G₀W₀'s levels": 35.2}, {"member": "W(CO)5(NCMe) (L = NCMe, acetonitrile)", "BEB on Hartree–Fock's levels": 25.0, "BEB on G₀W₀'s levels": 29.0}, {"member": "W(CO)5(OH2) (L = OH2, aqua)", "BEB on Hartree–Fock's levels": 21.1, "BEB on G₀W₀'s levels": 24.6}, {"member": "W(CO)5(thf) (L = thf, tetrahydrofuran)", "BEB on Hartree–Fock's levels": 29.2, "BEB on G₀W₀'s levels": 34.4}, {"member": "W(CO)5(SMe2) (L = SMe2, dimethyl sulfide)", "BEB on Hartree–Fock's levels": 27.0, "BEB on G₀W₀'s levels": 31.8}], "agreement": {"BEB on G₀W₀'s levels against BEB on Hartree–Fock's levels": {"on_each_member's_sign": {"agree": 13, "disagree": 0}, "on_each_pair's_order": {"agree": 77, "disagree": 0, "too_close_to_tell": 1}, "mean_difference": 4.32, "mean_absolute_difference_as_percent_of_the_mean_size": 17.0, "mean_absolute_difference_in_changes_between_members_as_percent_of_their_mean_size": 19.7}}}, {"quantity": "the mean static electronic polarisability, in Å³", "methods_and_checks": ["ωB97M-V without its VV10 term, in PySCF, with all electrons in x2c-TZVPPall and diffuse functions. The polarisability is the electronic part alone, from the dipole in small static fields. The check that follows covers only the members that are marked as within it. On 16 measured polarisabilities (of hydrides, halides, three metallocenes and OsO4), ωB97M-V is off by a mean of 0.31 Å³ (3.6%), which passes the limit of 6% that was set beforehand, as do its trends."], "members": [{"member": "W(C2H4)(CO)5 (L = C2H4, ethylene)", "ωB97M-V": 22.9}, {"member": "W(C2Me2)(CO)5 (L = C2Me2, 2-butyne)", "ωB97M-V": 26.3}, {"member": "W(CO)5(N2) (L = N2, dinitrogen)", "ωB97M-V": 22.0}, {"member": "W(CO)5(CNMe) (L = CNMe, methyl isocyanide)", "ωB97M-V": 25.4}, {"member": "W(CO)5(PH3) (L = PH3, phosphine)", "ωB97M-V": 23.4}, {"member": "W(CO)5(PMe3) (L = PMe3, trimethylphosphine)", "ωB97M-V": 28.4}, {"member": "W(CO)5(NH3) (L = NH3, ammine)", "ωB97M-V": 21.2}, {"member": "W(CO)5(NMe3) (L = NMe3, trimethylamine)", "ωB97M-V": 25.9}, {"member": "W(CO)5(py) (L = py, pyridine)", "ωB97M-V": 29.3}, {"member": "W(CO)5(NCMe) (L = NCMe, acetonitrile)", "ωB97M-V": 25.2}, {"member": "W(CO)5(OH2) (L = OH2, aqua)", "ωB97M-V": 20.6}, {"member": "W(CO)5(thf) (L = thf, tetrahydrofuran)", "ωB97M-V": 26.7}, {"member": "W(CO)5(SMe2) (L = SMe2, dimethyl sulfide)", "ωB97M-V": 26.2}]}]}